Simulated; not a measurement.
{"formula": "Co3Pt2", "space_group": "Fdd2", "property": "magnetic moments under pressure", "method": {"name": "r²SCAN, from cells of slightly less and more volume with the shape and atoms relaxed, at 0 K", "program": "dft", "known_error": "In our tests of r²SCAN on three strongly magnetic metals, the net moment's fall with pressure was within 12% of the measured one in two of them, but three times too small in YFe₂, and in 29 crystals whose d ln m/d ln V was 1 or more, another meta-GGA found no magnetic order in half, and typically differed by a factor of two in the rest."}, "notes": ["The values leave out spin–orbit coupling.", "The remaining notes are on the crystal's structure and ground state.", "r²SCAN puts the magnetic metals Cr, Fe and Co too low in energy beside many of their compounds, so one that has been made can seem unstable, most of all where that element is among its competing phases.", "r²SCAN can give a metal moments that are too large, or that the real one lacks, and can choose the wrong order."], "caution": "Some of these results are doubtful; see the notes after them.", "values": {"log_moment_slope_with_log_volume": 0.36, "hydrostatic_bulk_modulus_GPa": 217}, "structure": {"cell": {"a": 8.748, "b": 12.684, "c": 4.676}, "sites": [["Co", "8a", 0, 0, 0], ["Co", "16b", 0.0478, 0.1057, 0.4088], ["Pt", "16b", 0.0419, 0.1983, 0.8968]], "relaxed_in": "r²SCAN", "starting_structure": "a calculated one from the Alexandria database"}, "ground_state": {"method": "r²SCAN", "program": "dft", "energy_above_hull_meV_per_atom": 98, "magnetic_order": "ferromagnetic"}, "notes_on_the_results": {"notes": ["With 2% less and more volume (steps of 0.02 in ln V), and the shape and atoms relaxed, in the same magnetic order, the pressure changes by +4.56 and −4.13 GPa, which is a bulk modulus of 217 GPa. Each 1% of volume changes a by 0.33%, b by 0.41% and c by 0.26%.", "The integral of the spin density's size, which is 1.56 μB per atom, changes by −0.76% when squeezed and by +0.68% when stretched, so d ln m/d ln V is 0.36. The net moment changes by −0.042 and +0.035 μB per formula unit.", "Its elastic constants didn't settle whether the structure is mechanically stable, and these results are for it with its symmetry kept."]}, "run_times": {"this_property": ["r²SCAN relaxation in a fixed cell, 8 runs (10 atoms, 768 k-points, spin-polarised): from 47 s (1 step) to 1.9 min (4 steps) on 16 vCPUs (AMD EPYC), summing to 13 min."]}}